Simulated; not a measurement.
{"formula": "AlPO4", "space_group": "P6_222", "property": "Seebeck coefficient against doping and temperature", "of": {"carriers": "electrons"}, "method": {"name": "Boltzmann equation at a constant relaxation time, on HSE06's bands with spin–orbit coupling, as our own script fitted them to its levels and r²SCAN's", "program": "The DFT code and BoltzTraP2 26.3.1", "known_error": "In our only tests with gaps over 1 eV in r²SCAN, on three oxides and TiCoSb, whose gaps reach 2.2 eV, it fell short of all 14 measured coefficients, typically by a third. Our checks add no k-points between the lines that a note describes, so a value can occasionally be off by several times what they show, above all where many bands cross near an edge, as in a supercell."}, "notes": ["Each mass is that of one parabolic band with as many electrons and the same conductivity or Seebeck coefficient.", "The values without an axis are for grains of all orientations side by side.", "While one sign of carrier conducts, the coefficient depends on how the relaxation time changes with energy, and not on its length. The second set of values has scattering in proportion to the density of states, which in doped crystals missed measurements by more, nearly always falling short, and sometimes had the wrong sign.", "The highest power factor is sought among the dopings of 10¹⁷ to 10²¹ per cm³ that give the coefficient the carriers' own sign, and leave the Fermi level within 0.5 eV of the gap.", "Doping only moves the Fermi level in the static crystal's bands, which is crude at 10²¹ per cm³. Phonon drag and polarons are left out, and whether the crystal can be so doped or so heated isn't calculated.", "The remaining notes are on the crystal's structure and ground state.", "A real form can lie above another if it is made at high pressure or temperature. DFT can also misrank two forms, as r²SCAN puts rutile above anatase, and hcp Co above bcc.", "The gap in r²SCAN is typically 20 to 30% too narrow, by our tests."], "caution": "The crystal's structure or ground state is in some doubt; see the notes after the results.", "values": {"net_doping_per_cm3": [1e+18, 1e+19, 1e+20, 1e+21], "seebeck_coefficient_microvolt_per_K": {"300 K": [-414, -223, -74, null], "600 K": [-505, -309, -132, null], "900 K": [-558, -361, -175, null]}, "seebeck_coefficient_with_scattering_by_density_of_states_microvolt_per_K": {"300 K": [-370, -182, null, null], "600 K": [-459, -264, -97, null], "900 K": [-511, -314, -134, null]}, "seebeck_coefficient_by_axis_microvolt_per_K": {"a": {"300 K": [-414, -223, -74, null], "600 K": [-505, -309, -132, null], "900 K": [-557, -360, -174, null]}, "c": {"300 K": [null, null, null, null], "600 K": [-505, -309, -132, null], "900 K": [-558, -361, -176, null]}}, "conductivity_over_relaxation_time_1e18_per_ohm_m_s": {"300 K": [0.051, 0.51, 5.0, null], "600 K": [0.051, 0.5, 5.0, null], "900 K": [0.05, 0.5, 4.9, null]}, "conductivity_over_relaxation_time_by_axis_1e18_per_ohm_m_s": {"a": {"300 K": [0.051, 0.51, 5.0, null], "600 K": [0.05, 0.5, 4.9, null], "900 K": [0.049, 0.49, 4.9, null]}, "c": {"300 K": [null, null, 5.1, null], "600 K": [0.051, 0.51, 5.0, null], "900 K": [0.051, 0.5, 5.0, null]}}, "fermi_level_above_the_conduction_band_bottom_eV": {"300 K": [-0.06, 0.01, 0.14, null], "600 K": [-0.17, -0.05, 0.12, null], "900 K": [-0.31, -0.12, 0.1, null]}, "conductivity_mass_in_electron_masses": {"300 K": [0.55, 0.55, 0.56, null], "600 K": [0.56, 0.56, 0.57, null], "900 K": [0.57, 0.57, 0.58, null]}, "seebeck_mass_in_electron_masses": {"300 K": [0.54, 0.54, 0.55, null], "600 K": [0.55, 0.55, 0.55, null], "900 K": [0.55, 0.55, 0.55, null]}, "highest_power_factor_over_relaxation_time_1e10_W_per_m_K2_s": {"300 K": 3.1, "600 K": null, "900 K": 16}, "doping_at_that_power_factor_per_cm3": {"300 K": 4e+19, "600 K": null, "900 K": 2e+20}, "seebeck_coefficient_at_that_power_factor_microvolt_per_K": {"300 K": -128, "600 K": null, "900 K": -132}, "gap_of_these_bands_eV": 7.42}, "structure": {"cell": {"a": 5.122, "c": 11.27}, "sites": [["Al", "3c", 0.5, 0, 0], ["P", "3d", 0.5, 0, 0.5], ["O", "12k", 0.1939, 0.4203, 0.2441]], "relaxed_in": "r²SCAN", "starting_structure": "a measured one from the Crystallography Open Database"}, "ground_state": {"method": "r²SCAN", "program": "dft", "energy_above_hull_meV_per_atom": 14, "magnetic_order": "none"}, "notes_on_the_results": {"notes": ["The bands are r²SCAN's, corrected by a fit to HSE06's own levels at 38 k-points. Near the edges the fit misses a point that is left out of it by about 1 meV, on average.", "The bands have a gap of 7.42 eV, against a gap of 6.22 eV in r²SCAN with spin–orbit coupling.", "Within 0.3 eV of their bottom, the conduction bands have minima at Γ (one valley).", "The sums count the calculated bands' states within 1.2 eV of the band edges, with BoltzTraP2's limit on the Fermi function's argument (fd._FD_XMAX) set to 60. For the second set, our script finds the mean squared velocity at each energy in bins of 0.005 meV, on up to eight randomly shifted k-meshes.", "BoltzTraP2 interpolated the bands from 207 k-points that symmetry leaves distinct, and misses further points near the edges by about 1 meV. The crystal's lattice planes lie up to 11.3 Å apart, so each k-point near a band edge was put on a line of 16 across the zone, at right angles to those planes. As a check, the sums were repeated with lines of half as many, and with a Fourier series that is smoother from one line to the next, each time with other random shifts. That changes the given tables of Seebeck coefficients and conductivities by 4% or less, with a coefficient's size taken as at least 86 μV/K and at most 500. Any that it changes by over 5%, or doesn't give, is null, as is an axis's coefficient wherever its conductivity is. So is any mass or power factor that rests on one, or itself changes by over 10%, or whose best doping isn't settled.", "A Seebeck coefficient is also null where the Fermi level would lie over 0.5 eV beyond the gap, which wasn't calculated.", "The remaining notes are on the crystal's structure and ground state.", "Its volume ends 5% larger than in the measured structure from which it began, which is beyond the usual error.", "The crystal lies 14 meV per atom above another structure of this formula, a measured one (COD 9010367) in space group P3_121."]}, "run_times": {"this_property": ["r²SCAN+SOC single point with band energies, 4 runs (18 atoms, 50 k-points): from 14 s (bands at 8 k-points) to 2.4 min (bands at 141 k-points) on 16 vCPUs, summing to 3.5 min.", "Gaussian-process model of a hybrid's correction to the bands, 3 runs: 1 to 2 s each on 4 vCPUs (AMD EPYC), summing to 5 s.", "HSE06+SOC single point with band energies, 2 runs (18 atoms, 32 k-points, light settings): 4.5 min (bands at 12 k-points) and 5.4 min (bands at 18 k-points) on 16 vCPUs (AMD EPYC).", "BoltzTraP2, band interpolation and Boltzmann transport, 3 runs (18 atoms, 22 bands): from 45 s (115 irreducible k-points) to 54 s (207 irreducible k-points) on 4 vCPUs (AMD EPYC), summing to 2.4 min.", "BoltzTraP2, band interpolation and search for valleys (18 atoms, 22 bands, 72 irreducible k-points): 3 s on 4 vCPUs (AMD EPYC).", "Together these used 3.8 vCPU-hours."]}}